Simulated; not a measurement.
{"material": "amorphous As₂₃Te₄₁Se₃₆", "nominal_atomic_percent": {"As": 23.0, "Se": 36.0, "Te": 41.0}, "how_its_cells_were_made": "A learned potential (a NEP) cooled 6 melts of about 100 atoms (starting temperature 1200 K) at 0.7 K/ps, under 0.3 GPa, and another, PET-MAD, annealed them. VASP, in r²SCAN+rVV10 without spin, then relaxed each glass's atoms and volume at 0 K. The melts were cooled under a load, which was chosen to bring six trial glasses near their measured densities. So fast a quench leaves more disorder than a real glass has, and the composition may really crystallise or unmix.", "cell": "Number 4 of 6. One cell's values scatter about the glass's.", "atoms_in_the_cell": {"As": 24, "Se": 37, "Te": 42}, "structure": {"method": "A learned potential's quench, last relaxed in r²SCAN+rVV10 by our DFT code.", "cubic_cell_side_angstrom": 14.909, "positions_angstrom": {"As": [[14.47, 9.36, 12.18], [13.65, 12.56, 0.08], [1.75, 10.67, 6.22], [0.03, 6.29, 3.23], [5.03, 9.95, 14.06], [5.03, 5.59, 10.87], [8.82, 10.75, 11.94], [2.41, 4.08, 5.03], [7.5, 4.36, 8.94], [14.11, 9.29, 1.2], [7.94, 5.7, 5.93], [5.0, 11.52, 5.29], [1.86, 7.77, 8.68], [6.92, 11.91, 2.55], [13.55, 1.73, 14.06], [1.4, 0.83, 12.04], [9.78, 8.45, 4.47], [3.88, 13.48, 12.75], [2.12, 1.57, 2.14], [9.87, 7.35, 8.01], [14.27, 14.81, 3.32], [7.71, 7.42, 0.63], [10.44, 2.46, 6.13], [7.44, 13.37, 9.97]], "Se": [[0.59, 10.07, 14.26], [3.74, 11.15, 0.77], [9.6, 3.81, 9.97], [8.27, 4.16, 1.02], [5.8, 13.45, 4.06], [2.89, 11.05, 4.14], [3.26, 1.96, 4.35], [8.42, 6.55, 3.75], [6.52, 10.08, 4.07], [11.12, 8.62, 2.43], [2.66, 8.43, 6.51], [7.3, 9.71, 0.09], [14.79, 2.22, 2.82], [13.57, 0.06, 12.41], [7.16, 6.16, 13.53], [3.36, 4.51, 12.21], [3.57, 14.34, 6.74], [0.87, 8.54, 2.8], [13.86, 11.5, 2.25], [11.34, 7.5, 6.02], [2.06, 5.04, 2.78], [1.48, 14.15, 2.31], [12.35, 0.94, 6.33], [6.46, 3.65, 10.99], [11.01, 8.69, 9.6], [14.59, 8.75, 8.89], [11.09, 3.88, 4.31], [3.95, 0.84, 12.01], [7.05, 13.42, 7.55], [1.05, 2.07, 14.11], [8.44, 0.68, 10.02], [7.18, 9.17, 11.16], [0.07, 3.59, 5.6], [12.64, 8.03, 12.95], [1.46, 13.45, 12.72], [9.37, 11.96, 9.93], [8.22, 9.04, 7.32]], "Te": [[6.96, 2.28, 7.37], [4.11, 5.15, 8.36], [14.28, 10.01, 5.28], [13.98, 5.83, 0.82], [4.95, 10.72, 8.98], [3.88, 7.67, 14.75], [10.09, 11.55, 5.56], [3.9, 13.3, 9.05], [13.12, 1.85, 8.63], [13.07, 4.2, 12.58], [2.7, 2.83, 8.77], [12.34, 6.52, 10.82], [13.01, 11.72, 7.12], [10.74, 0.46, 11.25], [7.71, 0.14, 1.51], [5.77, 3.76, 1.16], [13.03, 11.48, 11.42], [8.73, 7.25, 11.83], [0.29, 14.58, 8.88], [7.33, 12.66, 13.08], [9.61, 12.17, 2.89], [11.52, 4.48, 8.38], [9.54, 13.86, 6.98], [4.43, 13.68, 0.46], [9.49, 13.23, 14.81], [1.03, 14.06, 6.29], [11.29, 6.27, 1.31], [11.59, 11.17, 14.01], [6.04, 1.35, 14.56], [0.05, 11.36, 9.12], [10.13, 1.41, 13.72], [3.2, 9.28, 10.47], [14.72, 5.49, 7.24], [9.14, 0.66, 4.58], [5.47, 7.04, 1.97], [6.23, 3.87, 5.18], [1.37, 5.97, 11.67], [9.82, 2.46, 2.44], [10.49, 4.2, 13.52], [0.33, 4.02, 9.67], [6.22, 7.5, 6.85], [12.52, 14.68, 1.27]]}}, "density": {"method": "The volume that VASP's r²SCAN+rVV10 gave after the learned potential's quench.", "known_error": "It was about 4% under the measured density in 32 chalcogenide glasses and films.", "g_per_cm3": 5.05}, "thermal_conductivity": {"method": "Calculated by the harmonic theory of Allen and Feldman, in r²SCAN+rVV10 without spin, by our plane-wave PAW DFT code. That relaxed the cell's atoms again at its volume, to 0.003 eV/Å, and found its force constants by perturbation theory, at 300 eV and Γ. They were interpolated to 4×4×4 wavevectors, with the long-ranged forces of the Born charges. A mode's diffusivity sums its couplings to the others by the heat flux, and we gave that sum's delta function a Gaussian's standard deviation of 0.3 meV, which is four spacings of the lower half of the modes. The modes have Bose–Einstein statistics, and the structure is frozen at every temperature. Anharmonicity, the long free paths of sound waves, any electrons' heat and a film's interfaces are left out.", "known_error": "It usually reads low, and it failed its check on changes. For about 35 chalcogenide glasses and films at room temperature, it gave a median of about 0.75 of the measured value, and 0.6 to 1.15 for eight in ten. Most bulk selenides read about 0.7, as did Ge₂Sb₂Te₅, the best-measured film, while one laboratory's films and two Te-rich glasses mostly read high. It followed the changes among bulk Ge–Ga–Se glasses, but among like tellurides it did worse than assuming none. Other temperatures are unchecked, and many such glasses soften or crystallise below 600 K.", "cautions": ["Some of these results are doubtful; see the notes after them."], "at_300_k_w_per_m_k": 0.136, "along_x_y_and_z_at_300_k_w_per_m_k": [0.131, 0.141, 0.135], "by_temperature_w_per_m_k": {"100 K": 0.127, "150 K": 0.132, "200 K": 0.134, "250 K": 0.135, "300 K": 0.136, "400 K": 0.136, "500 K": 0.137, "600 K": 0.137}, "notes_on_the_results": {"cautions": ["In this cell, some interpolated modes away from Γ are imaginary, and are left out."]}}, "dielectric_response": {"method": "Perturbation theory in r²SCAN+rVV10 by our DFT code, on one shifted k-point, with the ions' part from the harmonic modes at Γ. One soft mode can dominate that part in a cell.", "known_error": "These weren't checked against measurements, and defect levels in a quenched cell's gap can inflate them. In 99 chalcogenide cells the electronic constant was a median 6% above that of a method in VASP, and the static one 9%. In this cell, the program warned that the k-points may be too few for this response.", "electronic_dielectric_constant": 13.4, "static_dielectric_constant": 26.2, "mean_born_charges_e": {"As": 1.92, "Se": -1.41, "Te": 0.15}}, "run_times": ["r²SCAN+rVV10 relaxation, perturbation theory with a field and Allen–Feldman sums in our DFT code (103 atoms): 2,563 s on 16 vCPUs (AMD EPYC)."]}